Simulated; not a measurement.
{"formula": "K2AgPbF6", "space_group": "P2_1/c", "property": "orbital make-up of the electronic states", "method": {"name": "r²SCAN, with Löwdin's projections of the states", "program": "our DFT code", "known_error": "In our tests on 61 crystals, our DFT code and VASP agreed within 0.05 eV on a centre and 1 point on a share nine times in ten, but another choice of orbitals often changes a share by 10 to 60% of itself, and typically moves a centre by 0.1 eV, or by 0.3 for an early metal's d and 0.7 for a metal's p."}, "notes": ["Our DFT code projects the states on free atoms' orbitals, made orthogonal by Löwdin's method, and our own script averages over energy, so counts and shares are approximate.", "A shell's centre is the mean energy of the middle 80% of its filled states, over all its element's atoms, and its marks are the means around their 10% and 90% points. Its count includes its share of the bonds, so a formally empty shell has one too.", "What a shell has below the lowest energy that is counted, as in the 2s bands of N, O and F, is left out, so its count can be short.", "Energies are from the Fermi level, and states are counted down to −12 eV, or −17 for K 3p and Pb 6s. A shell may have gaps between its marks, so its centre is a mean and needn't be a level. Weight in a distant band can pull a mark far out, and the centre too.", "Densities of states are of both spins, and are converged to about 5%, except beside narrow peaks and in dips. Those at the Fermi level are averaged over about 0.1 eV, so beside a steep edge they take in its tail.", "The empty d shell of K isn't projected on, though those of Ca, Sr and Ba are. So the other atoms' figures take in part of that weight, and can read up to about a fifth higher than they would beside one of those three.", "The rest of the states lies in shells that aren't named, such as most elements' outer s, or in no orbital, as between the atoms. Most metals' empty p shells aren't projected on, so their neighbours' counts and shares take in part of that weight.", "These states are calculated without spin–orbit coupling, which would split Pb 6p."], "caution": "The crystal's structure or ground state is in some doubt; see the notes after the results.", "values": {"filled_shells": {"K 3p": {"electrons_per_atom": 6.0, "centre_eV": -12.35, "lower_mark_eV": -12.4, "upper_mark_eV": -12.3}, "Ag 4d": {"electrons_per_atom": 9.6, "centre_eV": -1.98, "lower_mark_eV": -4.5, "upper_mark_eV": -0.7}, "Pb 6s": {"electrons_per_atom": 1.6, "centre_eV": -5.83, "lower_mark_eV": -8.0, "upper_mark_eV": -0.6}, "Pb 6p": {"electrons_per_atom": 0.7, "centre_eV": -4.86, "lower_mark_eV": -5.4, "upper_mark_eV": -2.6}, "F 2p": {"electrons_per_atom": 5.7, "centre_eV": -3.9, "lower_mark_eV": -5.2, "upper_mark_eV": -2.8}}, "states_at_the_fermi_level_per_eV_per_atom": 0.18, "mean_states_per_eV_per_atom_in_ranges_from_the_fermi_level": {"−1.5 to 0 eV": 0.32, "−0.3 to 0 eV": 0.17, "0 to 0.3 eV": 0.21, "0 to 1.5 eV": 0.067}, "shares_at_the_fermi_level_percent": {"F 2p": 44, "Ag 4d": 29, "Pb 6s": 22, "Pb 6p": 1, "the rest": 4}, "states_at_the_fermi_level_per_eV_per_atom_of_its_element": {"Ag 4d": 0.53, "Pb 6s": 0.41, "Pb 6p": 0.013, "F 2p": 0.14}}, "structure": {"cell": {"a": 6.2, "b": 6.414, "c": 10.718, "beta": 124.56}, "sites": [["K", "4e", 0.2323, 0.052, 0.7485], ["Ag", "2a", 0, 0, 0], ["Pb", "2d", 0.5, 0, 0.5], ["F", "4e", 0.1559, 0.2062, 0.4516], ["F", "4e", 0.2434, 0.7089, 0.448], ["F", "4e", 0.3435, 0.0371, 0.2483]], "relaxed_in": "r²SCAN", "starting_structure": "a calculated one from the Alexandria database"}, "ground_state": {"method": "r²SCAN", "program": "our DFT code", "energy_above_hull_meV_per_atom": 48, "magnetic_order": "none"}, "notes_on_the_results": {"notes": ["Within 1.5 eV of the Fermi level the density of states, per eV and atom and averaged over about 0.1 eV, is highest (0.81) at −0.70 eV. It stays above half of that from −0.83 to −0.58 eV. Within 1.5 eV of the Fermi level it is lowest (0.000) at the upper end of that range.", "The remaining notes are on the crystal's structure and ground state.", "In our runs, under 1% of the halogen-rich crystals that began from a measured structure were metals without moments. So the real crystal may distort, split its valences or take moments, and have a gap, though HSE06 seldom opened one in such a metal's own structure."]}, "run_times": {"this_property": ["Our DFT code, r²SCAN single point with density of states (20 atoms, 144 k-points, 880-point k-mesh for the density of states): 1.8 min on 16 vCPUs (Intel Xeon)."]}}